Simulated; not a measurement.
{"formula": "Ca6Ge2O", "space_group": "P2_1/c", "property": "effective masses", "method": {"name": "r²SCAN without spin–orbit coupling or phonons, as the bare bands' conductivity masses, averaged over each edge's carriers at 300 K", "program": "The DFT code and BoltzTraP2 26.3.1", "known_error": "In our tests against HSE06 with spin–orbit coupling, r²SCAN's mean masses were 8% off for the electrons of 12 semiconductors and 13% off for the holes of nine, which were mostly too light."}, "notes": ["A carrier's mass is the harmonic mean over directions.", "The distance to the next band is the least at one k-point, among the states within 0.1 eV of the edge.", "Coordinates of k are in the reciprocal axes of the conventional cell."], "caution": "The crystal's structure or ground state is in some doubt; see the notes after the results.", "values": {"electron_mass_mₑ": 0.6, "electron_masses_by_direction_mₑ": {"at 5° from the normal to the ab plane": 0.45, "at 5° from a": 0.69, "along b": 0.76}, "electron_density_of_states_mass_mₑ": 0.67, "effective_density_of_conduction_states_at_300_K_per_cm3": 1.4e+19, "conduction_bottom_at": "Γ", "distance_to_the_next_conduction_band_eV": 0.0, "hole_mass_mₑ": 2.6, "hole_masses_by_direction_mₑ": {"along b": 2.3, "at 17° from c": 2.6, "at 17° from the normal to the bc plane": 2.9}, "hole_density_of_states_mass_mₑ": 2.8, "effective_density_of_valence_states_at_300_K_per_cm3": 1.2e+20, "valence_top_at": "zone-boundary point k = (0.5, 0, 0)", "distance_to_the_next_valence_band_eV": 0.0}, "structure": {"cell": {"a": 6.779, "b": 6.91, "c": 11.775, "beta": 125.1}, "sites": [["Ca", "4e", 0.1741, 0.0142, 0.2442], ["Ca", "4e", 0.2381, 0.7151, 0.0366], ["Ca", "4e", 0.3221, 0.2024, 0.0376], ["Ge", "4e", 0.2604, 0.0425, 0.7502], ["O", "2a", 0, 0, 0]], "relaxed_in": "r²SCAN", "starting_structure": "a calculated one from the Alexandria database"}, "ground_state": {"method": "r²SCAN", "program": "dft", "energy_above_hull_meV_per_atom": 65, "magnetic_order": "none"}, "notes_on_the_results": {"notes": ["The remaining notes are on the crystal's structure and ground state.", "Learned potentials relaxed some other structures of this formula and put them higher, and DFT didn't calculate them, so one may still be lower.", "At its size, the gap in r²SCAN is typically 20 to 40% too narrow, by our tests, and can be under half the real one."]}, "run_times": {"this_property": ["r²SCAN single point with band energies, 6 runs (18 atoms, 60 k-points): from 19 s (bands at 39 k-points) to 39 s (bands at 320 k-points) on 16 vCPUs (AMD EPYC), summing to 2.9 min.", "BoltzTraP2, band interpolation and Boltzmann transport (18 atoms, 7 bands, 712 irreducible k-points): 21 s on 4 vCPUs (Intel Xeon).", "Together these used 48 vCPU-minutes."]}}